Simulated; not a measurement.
{"formula": "AgBiCr2O8", "space_group": "I-4", "property": "point defect", "of": {"defect": "F on O's site", "site": ["O", "8g", 0.1232, 0.2398, 0.4201]}, "method": {"name": "r²SCAN supercell at one k-point, searched from several starting structures in PBEsol, corrected for its size, and set against HSE06's band edges", "program": "VASP 6.6.1, with our DFT code for the band edges and the permittivity, and pydefect 0.10.1 for the correction"}, "notes": ["The band edges are HSE06's, by our DFT code, 2.5 eV apart. Aligned by the mean electrostatic potential, HSE06's valence-band top lies 0.71 eV below r²SCAN's, and its conduction-band bottom 0.32 eV above r²SCAN's, whose gap is 1.52 eV with the supercell's settings. These values leave out spin–orbit coupling, which narrows the ground state's gap by 0.21 eV. Unless it is said below, a deep level stays put while those edges move, so its depth changes by that edge's shift.", "Only the nearest neighbours are listed, so longer bonds may be left out.", "The remaining notes are on the crystal's structure and ground state.", "The gap in r²SCAN is typically 20 to 30% too narrow, by our tests.", "With spin–orbit coupling a gap in r²SCAN is usually too narrow, so it needn't be nearer the real one than the gap without."], "caution": "Some of these results are doubtful; see the notes after them.", "structure": {"cell": {"a": 5.069, "c": 11.626}, "sites": [["Ag", "2a", 0, 0, 0], ["Bi", "2c", 0, 0.5, 0.25], ["Cr", "2b", 0, 0, 0.5], ["Cr", "2d", 0, 0.5, 0.75], ["O", "8g", 0.1232, 0.2398, 0.4201], ["O", "8g", 0.1295, 0.7435, 0.8259]], "relaxed_in": "r²SCAN", "starting_structure": "a measured one from the Crystallography Open Database"}, "values": {"stable_charges": null, "transition_levels": null, "formation_energy_with_fermi_level_at_valence_band_top_eV": null, "formation_energy_with_fermi_level_in_mid_gap_eV": null}, "ground_state": {"method": "r²SCAN", "program": "our DFT code", "energy_above_hull_meV_per_atom": 0, "magnetic_order": "none"}, "notes_on_the_results": {"notes": ["By its imaginary polar vibration the perfect crystal would distort at 0 K, and these numbers are for the undistorted form.", "Charges from +1 to −1 were calculated, in a supercell of 60 atoms whose images lie 9.9 Å apart. There, at one mean-value k-point, away from Γ, VASP relaxed ten defect structures with PBEsol, and then, with r²SCAN, the best at each charge that the defect held. A relaxation stops, often at its first step in the second functional, once it is predicted to gain under 4 meV more in the first or 8 meV in the second, and that gain is counted. One that runs out of steps may have up to 50 meV left. The size correction (after Kumagai and Oba) uses a static permittivity taken as 139 to over 200 by axis. In our DFT code's perturbation theory with r²SCAN a polar vibration is imaginary, at 24i cm⁻¹, so the crystal has no static permittivity of its own, and that vibration is taken as real and very soft. Of two sites it is on the one that is lowest at a charge of +1, by 0.14 eV in PBEsol. Its other charges were started only there, and on another site its levels may differ.", "The defect's levels aren't settled, since at a charge of −1 a run didn't finish or didn't settle.", "The study goes on without counting those runs of the defect, so none of the numbers below is settled. As the Fermi level rises through the gap, the defect's charge goes from +1 to 0. (+1/0) lies 1.97 eV above the valence-band top and 0.57 eV below the conduction-band bottom. A missing state could only deepen the donor level.", "At a charge of +1, it has 1 Cr at 1.77 Å, where O had 1 Cr at 1.65 Å. At a charge of 0, with one unpaired electron and 66% of the atoms' spin on one Cr, it has 1 Cr at 1.80 Å, where O had 1 Cr at 1.65 Å.", "Formation energy, not settled: 0.26 eV with the Fermi level in mid-gap (−1.01 eV at the valence-band top and 0.96 eV at the conduction-band bottom), with chemical potentials, counted from the elements at 0 K, of −2.62 eV for F and −0.61 eV for O, in equilibrium with solid Ag₂CrO₄ from the Materials Project, solid Bi₆Cr₂O₁₅ from the Materials Project, solid CrO₂ from the Materials Project and solid Bi₇O₅F₁₁ from the Materials Project. By these energies the crystal can't form from O₂ at 1000 K and 1 bar (−1.10 eV for O), so the growth that needs the least of that gas is taken, whether or not it is the best. Where the energy is below zero, the defect would form until it had moved the Fermi level.", "At a charge of 0 the defect can capture a hole from the valence-band top, which frees 1.97 eV. Its luminescence isn't settled, since its levels aren't, so these numbers are only for information. The atoms then move, by 3.1 amu^½ Å in mass-weighted distance, and give 0.55 eV to phonons, so the emission peaks at 1.43 eV. Of that relaxation, 0.26 eV is the correction for the cell's size, mostly for the ions' polarisation beyond it. The motion and its forces are only those within the cell. By the forces that set off that motion, the phonons' mean energy is 66 meV, and so the Huang–Rhys factor is 8.3. That makes the band 0.45 eV wide at half its height in the cold, and 0.48 eV at 300 K. The two states' parabolas cross 0.93 eV up, which is the classical barrier to capture without light. Any error in HSE06's gap passes into these energies.", "At a charge of −1 at least one starting structure didn't settle, or rearranged the whole cell, and is left out. At a charge of −1 the extra electrons spread widely from each of the search's usual starting structures that settled in PBEsol, whose conduction band lies too low. A DX centre isn't ruled out."], "on_the_method": {"known_error": "Twenty donors' levels were 0.15 eV from measured ones on average, but the seven deeper than 0.1 eV were 0.4 off and the worst 1.4; formation energies were 0.5 eV off for Schottky and Frenkel pairs, nearly all in halides, and a like calculation of neutral oxygen vacancies was 0.8 eV off."}}, "run_times": {"this_property": ["Our DFT code, r²SCAN single point (12 atoms, 75 k-points): 8 s on 4 vCPUs (Intel Xeon).", "Our DFT code, HSE06 single point with band energies (12 atoms, 75 k-points, bands at 5 k-points): 2.1 min on 16 vCPUs (Intel Xeon).", "Our DFT code, r²SCAN single point with band energies (12 atoms, 128 k-points, bands at 4 k-points): 11 s on 4 vCPUs (Intel Xeon).", "Our DFT code, r²SCAN DFPT Γ-point phonons, permittivity and Born charges with their ground state (12 atoms, 128 k-points, further k-points of its own for the field's response): 30 s on 16 vCPUs (AMD EPYC).", "Our DFT code, r²SCAN DFPT Γ-point phonons with their ground state (12 atoms, 432 k-points): 62 s on 16 vCPUs (AMD EPYC).", "pydefect, finite-size charge corrections, 14 runs: 2 to 5 s each on 4 vCPUs, summing to 41 s.", "Its runs, timed or not, include those on the perfect crystal, and any on an element, but not those behind its hull of competing phases."]}}